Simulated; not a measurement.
{"formula": "LiHgPu2O8", "space_group": "Cmmm", "property": "magnetic ground state among collinear orders", "method": {"name": "r²SCAN+U (U = 1 eV on Pu)", "program": "dft", "known_error": "Our tests don't give its error for the magnetic order of a compound of Np or Pu, and it can choose the wrong order, or give one to a crystal that really has none."}, "notes": ["The moments are spins alone, and a site's is that within a sphere whose radius is about 0.4 of its atom's shortest bond.", "A label such as O1 counts that element's sites, in the structure's order.", "The values with spin–orbit coupling rest on a further run, with no atom moved and the spins started along c. All the others leave it out. A small change in an actinide's spin doesn't show that the coupling matters little.", "The moments on plutonium are the spins alone, without the orbital moment, which opposes the spin and is usually as large or larger. The real moments on plutonium, and their order, may be quite different, or they may vanish."], "caution": "Some of these results are doubtful; see the notes after them.", "values": {"magnetic_order": "ferromagnetic", "kind_of_order_is_decided_in_this_method": false, "net_moment_μB_per_formula_unit": 3.0, "magnetisation_T": 0.21, "site_moments_μB": {"Pu": 1.51, "O1": -0.17, "O2": -0.09, "O3": -0.1}, "with_spin_orbit": {"sizes_of_spin_moments_μB": {"Pu": 1.36, "O": 0.1}, "net_spin_moment_μB_per_formula_unit": 2.79}, "without_it_on_the_same_k_points": {"sizes_of_spin_moments_μB": {"Pu": 1.51, "O": 0.12}, "net_spin_moment_μB_per_formula_unit": 3.0}, "list_of_orders": [{"order": "spins opposed in none of the Pu–Pu pairs at 3.39 Å, none at 3.72 Å, half at 4.85 Å and half at 7.10 Å", "energy_meV_per_magnetic_atom": -0.1}, {"order": "spins opposed in none of the Pu–Pu pairs at 3.39 Å, none at 3.72 Å, half at 4.85 Å and none at 7.10 Å", "energy_meV_per_magnetic_atom": 0.0}, {"order": "parallel spins", "energy_meV_per_magnetic_atom": 0}, {"order": "spins opposed in none of the Pu–Pu pairs at 3.39 Å, none at 3.72 Å, all at 4.85 Å and none at 7.10 Å", "energy_meV_per_magnetic_atom": 0.4}, {"order": "spins opposed in all of the Pu–Pu pairs at 3.39 Å, none at 3.72 Å, none at 4.85 Å and half at 7.10 Å", "energy_meV_per_magnetic_atom": 78}]}, "structure": {"cell": {"a": 6.616, "b": 7.098, "c": 7.109}, "sites": [["Li", "2a", 0, 0, 0], ["Hg", "2d", 0, 0, 0.5], ["Pu", "4l", 0, 0.5, 0.2386], ["O", "4g", 0.3028, 0, 0], ["O", "4h", 0.3057, 0, 0.5], ["O", "8n", 0, 0.2464, 0.2328]], "relaxed_in": "r²SCAN+U (U = 1 eV on Pu)", "starting_structure": "a calculated one from the Alexandria database"}, "ground_state": {"method": "r²SCAN+U", "program": "dft", "energy_above_hull_meV_per_atom": 127}, "notes_on_the_results": {"notes": ["By their coarse meshes of k-points, the list's energies can be several meV off.", "The magnetic order is undecided, since the lowest states are too close to rank with confidence. One of them has opposed spins and no net moment, and the values are for another.", "No state is clearly lower than this one, of those found from 15 collinear starts. The list's distances and energies, per Pu, are from rougher runs with fewer k-points, on the structure relaxed from parallel spins. With the full k-points, and relaxed only where that promised a gain, the best other state lies 0.2 meV per Pu lower. That is so slight that parallel spins are shown by convention. The gap depends on the order: in r²SCAN+U and on the same k-points, another state, with opposed spins and no net moment, has a gap that is 0.11 eV wider. The list leaves out further states, from +5.2 up.", "The electrons with a U may settle in several states, and this is the lowest that a search found in this cell."]}}